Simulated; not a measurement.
{"formula": "CsScCl3", "space_group": "P6_3/mmc", "property": "surface energy and work function", "of": {"face": "(1 1 -2 0)", "termination": "half a plane of Cl, with CsScCl at 1.83 Å beneath it as cut"}, "method": {"name": "r²SCAN+rVV10 on a slab", "program": "dft", "known_error": "In our r²SCAN tests on four faces of Fe and Ni, work functions were 0.25 to 1.0 eV too low, and Fe's mean surface energy matched measurement; other magnets' are untested."}, "notes": ["The slab was started in the crystal's magnetic order, and no other was tried at the face.", "The surface stress is rough: in our test on one face of a metal, it went from 0.8 to 1.9 N/m with the mesh and the thickness.", "The cut leaves half of one plane on each side, and a face that ends in a whole plane can have very different values.", "The cut breaks 21.2 Cs–Cl (3.65 to 3.68 Å) bonds per nm², for the two new faces together.", "The slab is bare and stoichiometric. A learned potential (PET-OMat) chose its cut and starting positions, from which r²SCAN+rVV10 relaxed it. A reconstruction may have been missed, and no other thickness was tried.", "The remaining notes are on the crystal's structure and ground state.", "Without a U, r²SCAN+rVV10 can turn an insulating oxide or halide with moments into a metal.", "r²SCAN+rVV10 can give a metal moments that are too large, or that the real one lacks, and can choose the wrong order."], "caution": "Some of these results are doubtful; see the notes after them.", "values": {"surface_energy_J_per_m2": 0.26, "work_function_eV": 2.17, "tensile_surface_stress_averaged_over_directions_N_per_m": -0.1, "outer_atoms_move_out_from_slab_middle_A": {"Cl": -0.07}}, "structure": {"cell": {"a": 7.368, "c": 5.904}, "sites": [["Cs", "2c", "1/3", "2/3", 0.25], ["Sc", "2a", 0, 0, 0], ["Cl", "6h", 0.8345, 0.669, 0.25]], "relaxed_in": "r²SCAN+rVV10", "starting_structure": "a measured one from the Crystallography Open Database", "slab": {"atoms": 30, "thickness_A": 11.1, "surface_cell": {"a": 5.9, "b": 12.76, "gamma": 90.0}}}, "ground_state": {"method": "r²SCAN+rVV10", "program": "dft", "energy_above_hull_meV_per_atom": 4, "magnetic_order": "ferromagnetic", "kind_of_order_is_decided_in_this_method": false}, "notes_on_the_results": {"notes": ["The atoms of so soft a crystal can stay where the learned potential left them, with forces under the limit, so the outer atoms' moves are unsure."]}, "run_times": {"this_property": ["The learned potential PET-OMat, first guess at the structure, which DFT may not use (10 atoms): 7 s on 4 vCPUs (AMD EPYC).", "The learned potential PET-OMat, screening and relaxations of candidate slabs, 3 runs (at most 96 atoms): from 58 s (1 face) to 3.2 min (12 faces) on 16 vCPUs (AMD EPYC), summing to 5.2 min.", "r²SCAN+rVV10 relaxation in a fixed cell, 3 runs (spin-polarised, cell with vacuum): from 32 s (20 atoms, 35 k-points, 4 steps) to 2.6 min (50 atoms, 14 k-points, 5 steps) on 16 vCPUs (AMD EPYC), summing to 4.2 min.", "r²SCAN+rVV10 single point, 11 runs: from 21 s (10 atoms, 880 k-points) to 2.1 min (50 atoms, 30 k-points, spin-polarised, cell with vacuum) on 16 vCPUs (AMD EPYC), summing to 9.3 min.", "Together these used 5.0 vCPU-hours.", "These runs were for 3 cuts of its faces together."]}}